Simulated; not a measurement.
{"formula": "V3O5F", "space_group": "P-1", "property": "refractive index and optical absorption", "method": {"name": "r²SCAN+U by independent particles, moved to HSE06's gap, without excitons, local fields, phonons or spin–orbit coupling", "program": "dft", "known_error": "We have no test on magnets, and in our tests on 54 other crystals with direct gaps over 1.2 eV, it missed the refractive index measured below the gap by 3% on average."}, "notes": ["HSE06 can hold up moments and open a false gap in a compound that is really a metal, as many with one d electron or a mixed valence are.", "The onsets share the error of HSE06's gap. In our tests on seven magnetic oxides of Ti or V, HSE06's gap was 0.9 to 2.2 eV wider than the measured one.", "Coordinates of k are in the reciprocal axes of the conventional cell.", "The remaining notes are on the crystal's structure and ground state.", "The crystal's structure is within 0.1 Å of space group C2/m.", "In our tests on oxides, the gap in r²SCAN with a U missed measured ones by 0.5 eV on average, and was about as often too wide as too narrow.", "r²SCAN+U can choose the wrong magnetic order, or give one to a crystal that really has none.", "With a U, an order of the d orbitals can distort a crystal far more than it really does."], "caution": "Some of these results are doubtful; see the notes after them.", "values": {"refractive_index_at_long_wavelengths": 2.67, "electronic_permittivity": 7.11, "refractive_index_at_589_nm": 3.65, "refractive_index_at_589_nm_by_polarisation": {"at 48° from a": 2.98, "at 35° from c": 3.3, "at 34° from b": 4.51}, "birefringence_at_long_wavelengths": 0.449, "birefringence_at_589_nm": 1.522, "abbe_number": null, "onset_of_direct_absorption_at_1_per_μm_eV": 1.82, "onset_above_band_gap_eV": 0.1, "onset_of_direct_absorption_at_10_per_μm_eV": 1.95, "direct_absorption_at_589_nm_per_μm": 21, "efficiency_of_an_ideal_solar_cell_0.5_μm_thick_by_direct_absorption_percent": 25.3}, "structure": {"cell": {"a": 4.52, "b": 4.526, "c": 9.046, "alpha": 90.06, "beta": 90.36, "gamma": 92.91}, "sites": [["V", "1a", 0, 0, 0], ["V", "1h", 0.5, 0.5, 0.5], ["V", "2i", 0.0058, 0.9988, 0.6546], ["V", "2i", 0.4586, 0.5416, 0.8357], ["O", "2i", 0.194, 0.802, 0.8321], ["O", "2i", 0.1945, 0.807, 0.5009], ["O", "2i", 0.2912, 0.2935, 0.6771], ["O", "2i", 0.3008, 0.3004, 0.3262], ["O", "2i", 0.3056, 0.3065, 0], ["F", "2i", 0.2051, 0.8013, 0.1659]], "relaxed_in": "r²SCAN+U (U = 1 eV on V)", "starting_structure": "a calculated one from the Materials Project"}, "ground_state": {"method": "r²SCAN+U", "program": "dft", "energy_above_hull_meV_per_atom": 0, "magnetic_order": "ferromagnetic"}, "notes_on_the_results": {"notes": ["Every transition is moved up by 1.22 eV, which makes the least direct gap 1.71 eV, as in HSE06. That is also its band gap.", "The transition across r²SCAN+U's least direct gap, at the zone-boundary point k = (0.5, 0, −0.5), is forbidden or nearly so: its Kane energy 2|p|²/m is under 0.01 eV. The first transition at that point whose mean Kane energy is 1 eV or more lies 2.25 eV higher.", "The polarisations' onsets lie close together: their spread, from where one reaches 1 per μm to where all do, is 0.07 eV.", "Up to 9 eV, the mean ε₂, smoothed by 0.1 eV, has peaks of 8.1 at 2.4 eV and 6.3 at 5.3 eV.", "Light of 589 nm lies above the direct gap, so the index there is the real part of a complex one, which we haven't tested and which can change fast with the wavelength. The mean index doesn't rise from 656 nm to 486, where it is 3.55 and 2.45, so it has no Abbe number.", "Sunlight (AM1.5G) offers 22.1 mA/cm² above the band gap of 1.71 eV, of which a film 500 nm thick on a mirror, with no reflection at its front, absorbs 19.5. With only the radiative loss of a perfect absorber with that gap, a film's efficiency would be 25.3%. That is as uncertain as the absorption near the edge.", "The shift exceeds the gap that it corrects, so the strength of the absorption near the edge is uncertain. Where that absorption is strong, the index is uncertain too, even at long wavelengths. In a magnet one shift for all transitions is crude, and those within an ion's own shell, which colour many such crystals, are missing.", "The remaining notes are on the crystal's structure and ground state.", "The crystal's relaxation began in space group C2/m with 18 atoms in the primitive cell, and didn't keep that symmetry.", "The gap depends on the magnetic order: on the k-points of the final runs in r²SCAN+U, an order with opposed spins at +16.5 meV per V has a gap about 0.3 eV wider than the given order's."]}, "run_times": {"this_property": ["HSE06 single point with band energies (18 atoms, 50 k-points, bands at 14 k-points, spin-polarised): 2.0 min on 16 vCPUs (Intel Xeon).", "r²SCAN+U single point with independent-particle optics (18 atoms, 256 k-points, 155 bands, k·p interpolation between the k-points, spin-polarised): 2.3 min on 16 vCPUs (Intel Xeon).", "r²SCAN+U single point with independent-particle optics (18 atoms, 256 k-points, 1 k-point for the optics, 51 empty bands, spin-polarised): 2.4 min on 16 vCPUs (Intel Xeon).", "Together these used 1.8 vCPU-hours."]}}